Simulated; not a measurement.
{"formula": "Ba2CuO2F", "space_group": "R-3m", "property": "lattice thermal conductivity", "of": {"temperature_K": 300}, "method": {"name": "the phonons' Boltzmann equation with three-phonon, four-phonon and isotope scattering, and wave-like tunnelling between branches, on forces from r²SCAN", "program": "The DFT code, phono3py 4.13 and FourPhonon 1.3, with our own scripts for the force constants", "known_error": "In our tests near 300 K, some in PBEsol, crystals that were too anharmonic for this method or had imaginary modes came out at 0.3 to 4 times the measured value."}, "notes": ["The crystal is taken as perfectly ordered, and any mixing of its elements on one kind of site, as in a solid solution, would usually lower the conductivity, and greatly if their masses differ widely.", "Wavevectors q are in the reciprocal axes of the conventional cell.", "The remaining notes are on the crystal's structure and ground state.", "r²SCAN binds monovalent Cu in oxides too weakly against divalent Cu and the metal, by about 0.1 eV for each Cu atom in our test against measurement. So it makes Cu₂O unstable against CuO and Cu, though the real one is stable.", "r²SCAN puts Cu's and Ag's filled d levels too high, so such a compound's gap is typically 0.8 to 1.5 eV too narrow, and can close."], "caution": "Some of these results are doubtful; see the notes after them.", "values": {"conductivity_W_per_m_K": null}, "structure": {"cell": {"a": 4.224, "c": 25.057}, "sites": [["Ba", "6c", 0, 0, 0.2329], ["Cu", "3a", 0, 0, 0], ["O", "6c", 0, 0, 0.0714], ["F", "3b", 0, 0, 0.5]], "relaxed_in": "r²SCAN", "starting_structure": "a calculated one, made by putting other elements into a structure from the Materials Project or the Crystallography Open Database and relaxing it with the learned potential PET-OMat"}, "ground_state": {"method": "r²SCAN", "program": "dft", "energy_above_hull_meV_per_atom": 23, "magnetic_order": "none"}, "notes_on_the_results": {"notes": ["The conductivity isn't settled, since at 300 K the calculated widths of its phonons are on average 8.8% of their frequencies, and we trust this perturbation theory only up to 8%. The fitted force constants give no imaginary phonon.", "The solution itself came to 1.26 W/(m K), as a mean over directions. That and the figures below may be far off, and count as no values. In our tests, crystals that were too anharmonic mostly came out at 0.4 to 0.9 times their measured conductivities, but CuI at 4 times. The force constants were fitted to the forces in 124 randomly displaced supercells, with Born charges found by perturbation theory with r²SCAN.", "By direction, the solution came to 1.12 W/(m K) in the plane of a and b, and 1.56 along c.", "The heat capacity is 1.71 MJ/(m³ K). In displacements as large as classical thermal motion's, the cubic forces are 22% of the harmonic ones. The strongest bonds set that figure, which says little of a loosely held atom. Over all the modes, most of which carry little heat, the phonons' widths are on average 8.8% of their frequencies. Four-phonon collisions make 18% of the scattering of those that carry the heat.", "Half of the heat is carried by phonons below 47 cm⁻¹, and nine tenths below 326, in a spectrum that reaches 683 and whose widest gap runs from 389 to 576. Half is carried by free paths of over 3.9 nm, in modes that hold 4.1% of the heat capacity. Half is carried by phonons that are faster than 1.7 km/s, and half by those that live longer than 1.8 ps. These medians follow whichever modes still carry the heat, so more scattering can raise them.", "By frequency, in steps of 50 cm⁻¹ from zero, the shares of the heat are 53, 27, 4, 1, 1, 2, 6 and 5%, with 1% above 400. By branch, counted from the lowest at each wavevector, the first 6 carry 27, 19, 18, 7, 9 and 2%, and the other 12 together 18%.", "These are the 8 modes with the largest shares of the heat on this mesh of 2,025 wavevectors, each with its number of equivalent wavevectors, its frequency, speed and lifetime, and their joint share: branch 3 at q = (1/15, 0, 0), ×6, 24 cm⁻¹, 3.9 km/s, 9.8 ps, 2.7%; branch 2 at q = (1/15, 0, 0), ×6, 10 cm⁻¹, 1.7 km/s, 43 ps, 2.3%; branch 3 at q = (0, 1/15, 1/3), ×6, 28 cm⁻¹, 3.7 km/s, 9.7 ps, 1.9%; branch 3 at q = (0, 0, 1/3), ×2, 15 cm⁻¹, 3.3 km/s, 30 ps, 1.4%; branch 1 at q = (1/15, 0, 2/3), ×6, 18 cm⁻¹, 1.6 km/s, 42 ps, 1.3%; branch 2 at q = (1/15, 0, 1/3), ×6, 12 cm⁻¹, 1.6 km/s, 32 ps, 1.1%; branch 1 at q = (1/15, 0, 1/3), ×6, 12 cm⁻¹, 1.6 km/s, 28 ps, 1.1%; branch 2 at q = (0, 0, 1/3), ×2, 8 cm⁻¹, 1.7 km/s, 77 ps, 1.0%. The modes nearest Γ also stand for the longer waves that the mesh misses, so their shares, and those of the lowest frequencies, depend on the mesh. The four-phonon rates are sampled at random, so the lifetime and share of a mode that is scattered mostly that way can be far off.", "It would be 19% higher without four-phonon scattering, the same with one isotope of each element, and the same by relaxation times, which treat every collision as resisting the flow. Tunnelling between modes gives 17% of it, or 0.21 W/(m K), which is left out of the shares of the heat above. Our own correction for the longest sound waves, which phono3py's mesh samples poorly, gives 5% of the conductivity. In grains of 100 nm, whose walls scatter every phonon, it is 1.15 W/(m K), or 91% as much. That includes 0.21 W/(m K) of tunnelling, which was calculated again with the walls' scattering added to the modes' widths. Of the heat in those grains, tunnelling aside, half is carried below 51 cm⁻¹ and nine tenths below 336, and the lowest three branches carry 60%. With tunnelling, the conductivity within such a grain is 1.02 W/(m K) along a, 1.02 along b and 1.41 along c. Tunnelling isn't calculated again for the mean values without four-phonon scattering and with one isotope of each element, but is held at 0.21 W/(m K).", "By the fitted force constants, the lowest optical mode at Γ is 49 cm⁻¹, moving the atoms mostly perpendicular to c, with 91% of its kinetic energy on Ba; and the lowest mode of the waves that double the cell, at q = (0, 1/2, 1), is 17 cm⁻¹, with 57% of its kinetic energy on Ba, 24% on Cu and 11% on O. Under 40 cm⁻¹ the fit can be off by tens of cm⁻¹, and can hide a weak instability. A mode can be low because its atoms are heavy, so these shares needn't show which atom is held most loosely.", "At 300 K its phonons are strongly damped. Heat then also shifts their frequencies, which is left out, and can change the value by a third or more.", "A separate calculation of its harmonic spectrum, by frozen waves, found no imaginary mode at its own wavevectors."]}, "run_times": {"this_property": ["Drawing of randomly displaced supercells: 1 s on 4 vCPUs (AMD EPYC).", "r²SCAN single point, 128 runs: from 7 s (18 atoms, 2×2×2 k-mesh) to 18 s (30 atoms, 2×2×2 k-mesh) on 4 vCPUs (AMD EPYC), summing to 27 min.", "r²SCAN DFPT permittivity and Born charges with their ground state (6 atoms, 196 k-points, further k-points of its own for the field's response): 11 s on 16 vCPUs (AMD EPYC).", "phono3py and FourPhonon, phonon Boltzmann transport with three-phonon scattering and randomly sampled four-phonon processes, after a fit of force constants to given forces (6 atoms, 2,025 three-phonon q-points): 3.0 min on 16 vCPUs (AMD EPYC).", "Together these used 2.7 vCPU-hours."]}}